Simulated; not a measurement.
{"step": "CCHCHCCHC* → CHCCHCHC* + C*", "face": "Ir(111)", "about": "Part of a network of reactions for the thermal atomic layer deposition of Ir on itself. The slab was cut from the crystal at rev-vdW-DF2's lattice (a = 3.859 Å), and is 11.1 Å thick, with its lowest 67% of atoms held. In rev-vdW-DF2's tests of this slab with Cl, CO and an adatom, a finer k-mesh than the energies' moved an energy of adsorption by up to 0.02 eV (1.0%), a wider cell (where the site was the same) by 0.05 eV (2.3%), and more held layers by 0.06 eV (2.9%), where the percentages are of those energies' mean size.", "method": "Plane-wave PAW DFT in our DFT code. rev-vdW-DF2 made the structures and vibrations, from starts that learned potentials proposed, and r²SCAN+rVV10, optB88-vdW and RPBE are single points on those structures. optB88-vdW is close kin to rev-vdW-DF2, so their agreement shows little, and RPBE has no dispersion, so it binds large fragments too weakly. A star marks what is adsorbed. Each fragment is alone in its cell on a clean face, where a film that grows is crowded and rough. Energies are electronic, with no zero-point energy unless they say so. The slab is Ir96, with its lowest 64 atoms held, in a cell of 1.03 nm² by 27.5 Å, with a dipole correction. Its k-mesh is 2×2 shifted for structures and 3×3 shifted for energies, which are extrapolated from a Gaussian smearing of 0.2 eV. Each energy had a search for lower electronic states. rev-vdW-DF2's also tested for a magnet, and the other methods have spin only where it found one. Wavenumbers are with the slab held still, so by the reduced mass the stretch of a bond to one of its atoms is too low, by up to about half where that atom is much the lighter. Reactants and products are each at their lowest found, and apart, from runs that aren't among those timed here. Atoms count as bonded within 1.22 times the sum of their covalent radii plus 0.1 Å, and hollows of different stacking aren't told apart.", "search": "The learned potential PET-MAD began 18 scans and 40 guesses with the bonds half made, and refined the lowest, which it also tried at 24 other places. Another learned potential climbed from 32 copies of the lowest tops. DFT tried 2 of the lowest paths, and a lower one may exist. Moves between sites and conformers are taken to be faster than the step. One calculator jumped between all these structures, which is the likely cause of any warning on its trajectory's energy.", "known_errors": ["Against 15 barriers of small molecules on Ru, Rh, Ir and NiAl, derived from measurements (three are those of functionals that match molecular beams, one of them RPBE), the mean absolute error was 0.41 eV (46% of the mean size) in rev-vdW-DF2, 0.50 (55%) in r²SCAN+rVV10, 0.35 (39%) in optB88-vdW and 0.16 (18%) in RPBE. On average rev-vdW-DF2 put the 7 from the gas 0.56 eV (77%) too low, the 5 splittings on the surface 0.29 eV (31%) too low and the 3 recombinations 0.28 eV (22%) too high. In rev-vdW-DF2, 29 differences between them of over 0.2 eV (0.87 on average) were 58% off, and 86% had the right sign. So rev-vdW-DF2 missed our pass mark (0.2 eV and 25%, with differences under 50% off and 85% right in sign). RPBE met it. Trends between faces are barely tested. No measured case had a halogen, a precursor or a large ligand, or was on Mo or a silicide.", "A random 162 steps were searched again on PET-MAD alone, about three times as hard and from another seed. In rev-vdW-DF2 its top was over 0.1 eV lower (about 14% of a typical barrier) in 24, and that much higher in 11. Only 10 of the lower ones were converged saddles that lead to the products, and those were at most 0.5 eV lower.", "As a test of the program alone, VASP made r²SCAN+rVV10 single points on the same structures for 1099 steps of smaller fragments without spin. Its barriers differed from our DFT code's by a mean 0.004 eV (0.6% of their mean size), and by at most 0.03."], "outcome": "The top is a saddle that was converged on DFT's forces, with a negative curvature along its mode. DFT relaxations from its two sides gave the structures before and after it. Those could stop at 0.05 eV/Å, so either may be a shelf and no true minimum.", "top_above_the_reactants_eV": {"rev-vdW-DF2": 1.29, "r²SCAN+rVV10": 1.31, "optB88-vdW": 1.27, "RPBE": 1.31, "range": "0.04 eV, 3% of their mean size (0.04 eV without RPBE)"}, "reaction_energy_eV": {"rev-vdW-DF2": 0.17, "r²SCAN+rVV10": 0.1, "optB88-vdW": 0.2, "RPBE": 0.21, "range": "0.11 eV, 65% of their mean size (0.10 eV without RPBE)", "signs": "agree"}, "rates": {"about": "By transition-state theory, at kT/h over the highest in free energy of the top and the two sides, with no tunnelling, diffusion or count of equivalent paths. Where two fragments meet, a constant is per site, and is to be multiplied by both coverages. The adsorbate's atoms vibrate harmonically on a rigid slab, with imaginary modes and those under 50 cm⁻¹ raised to that, which understates the entropy of what is loosely bound.", "°C": [200, 300, 400], "forward": {"rev-vdW-DF2_zero_point_change_to_the_top_eV": -0.06, "rev-vdW-DF2_prefactor_over_the_top_at_300_°C_per_s": "7.9e+12", "log10_rate_constant_per_s": {"rev-vdW-DF2": [-0.2, 2.1, 3.8], "r²SCAN+rVV10": [-0.5, 1.9, 3.6], "optB88-vdW": [-0.1, 2.2, 3.9], "RPBE": [-0.5, 1.9, 3.6], "range": [0.4, 0.3, 0.3], "range_without_RPBE": [0.4, 0.3, 0.3]}}, "backward": {"rev-vdW-DF2_zero_point_change_to_the_top_eV": -0.02, "rev-vdW-DF2_prefactor_over_the_top_at_300_°C_per_s": "6.0e+12", "log10_rate_constant_per_s": {"rev-vdW-DF2": [1.1, 3.2, 4.6], "r²SCAN+rVV10": [0.0, 2.3, 3.9], "optB88-vdW": [1.6, 3.5, 4.9], "RPBE": [1.3, 3.3, 4.7], "range": [1.6, 1.2, 1.0], "range_without_RPBE": [1.6, 1.2, 1.0]}}}, "in_rev-vdW-DF2": {"apart": {"CCHCHCCHC*": "C to 3 Ir (×2); C to 1 Ir (×2)", "C*": "C to 3 Ir", "CHCCHCHC*": "C to 3 Ir; C to 1 Ir; C to 2 Ir"}, "along_the_path": {"before": {"eV_against_the_top_on_the_structures_mesh": -1.28, "parting_C1–C2_Å": 1.45, "bonded": "C to 3 Ir (×2); C to 1 Ir (×2)"}, "top": {"eV_against_the_top_on_the_structures_mesh": 0.0, "parting_C1–C2_Å": 2.23, "bonded": "C to 3 Ir (×2); C to 1 Ir (×2)"}, "after": {"eV_against_the_top_on_the_structures_mesh": -0.56, "parting_C1–C2_Å": 2.98, "bonded": "C to 3 Ir (×2); C to 2 Ir (×2)"}}, "at_the_top": {"bonds_to_the_slab_Å": {"C1–Ir(s)": [1.92, 1.93, 2.05], "C2–Ir(s)": [2.05], "C4–Ir(s)": [2.06], "C9–Ir(s)": [1.98, 2.04, 2.06]}, "own_bonds_Å": {"C2–H3": 1.09, "C2–C4": 1.36, "C4–C5": 1.43, "C5–H6": 1.09, "C5–C7": 1.37, "C7–H8": 1.09, "C7–C9": 1.44}, "bader_charge_e": -0.83, "bader_charges_e": {"C1": -0.43, "C2": -0.14, "H3": 0.08, "C4": -0.12, "C5": 0.01, "H6": 0.05, "C7": 0.01, "H8": 0.07, "C9": -0.36}, "work_function_eV": {"clean": 5.75, "with_it": 4.92}, "d_band_centre_of_the_bonded_atoms_when_clean_eV": -2.13, "largest_move_of_a_slab_atom_Å": 0.23, "wavenumbers_cm-1": "211i 123 234 293 403 405 412 433 517 520 538 579 627 707 752 762 894 1022 1057 1120 1147 1316 1442 1448 3058 3069 3105", "structure_Å": "C1 0.00 0.00 1.14; C2 -1.43 -1.44 2.07; H3 -1.89 -0.91 2.91; C4 -0.79 -2.64 2.10; C5 -0.67 -3.60 3.16; H6 -0.93 -3.34 4.19; C7 -0.30 -4.85 2.75; H8 -0.21 -5.73 3.40; C9 -0.09 -4.95 1.34; Ir(s) -1.57 -0.84 0.12; Ir(s) 1.32 -0.88 0.05; Ir(s) -0.14 1.60 0.07; Ir(s) -0.15 -3.21 0.23; Ir(s) -1.55 -5.61 0.06; Ir(s) 1.28 -5.60 0.07"}}, "run_times": ["a search for a fragment's poses with the learned potential PET-MAD (105 atoms): 706 s on 16 vCPUs (Intel Xeon).", "a search for a step's saddles with the learned potential PET-MAD (105 atoms): 1,633 s on 16 vCPUs (AMD EPYC).", "rev-vdW-DF2 search for a saddle and its ends in our DFT code, with the learned potential PET-MAD choosing the steps (105 atoms): 1,168 s on 16 vCPUs (AMD EPYC).", "rev-vdW-DF2 relaxation of a slab in our DFT code (96 atoms): 58 s on 16 vCPUs (AMD EPYC).", "rev-vdW-DF2 single point on a slab in our DFT code, with a search for lower electronic states, 3 runs (96 to 105 atoms): 30 to 703 s each on 16 vCPUs (AMD EPYC).", "r²SCAN+rVV10 single point on a slab in our DFT code, with a search for lower electronic states, 2 runs (96 to 105 atoms): 206 to 357 s each on 16 vCPUs (AMD EPYC).", "optB88-vdW single point on a slab in our DFT code, with a search for lower electronic states, 2 runs (96 to 105 atoms): 52 to 103 s each on 16 vCPUs (AMD EPYC).", "RPBE single point on a slab in our DFT code, with a search for lower electronic states, 2 runs (96 to 105 atoms): 39 to 75 s each on 16 vCPUs (AMD EPYC).", "searches for saddles and their ends with a learned potential, and not DFT (105 atoms): 16 s on one shared H100.", "rev-vdW-DF2 force constants of an adsorbate by finite differences in our DFT code, 2 runs (105 atoms): 631 to 750 s each on 16 vCPUs (AMD EPYC)."]}